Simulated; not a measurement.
{"formula": "CsPb2Cl5", "space_group": "I4/mcm", "property": "infrared spectrum", "method": {"name": "r²SCAN+rVV10, from the harmonic vibrations at Γ and the Born charges, with the response to a field in r²SCAN", "program": "dft", "known_error": "In our tests of r²SCAN on 200 measured infrared and Raman lines of 41 crystals, half of the frequencies were within 1.6% and nine in ten within 7%, soft ones worst, but no intensity was compared with a measurement."}, "notes": ["By symmetry, the optical modes are 3A1g + 2B1g + 3B2g + 5Eg, seen in Raman spectra alone; 4A2u + 7Eu, seen in infrared spectra alone; and 2A1u + 3A2g + 3B1u + B2u, seen in neither.", "Only a few kinds of bond are examined in naming a mode's motion, so it may also stretch others.", "The lines are at their harmonic, transverse frequencies. Stability away from Γ wasn't calculated. Intensities are areas, averaged over directions and for a mole of the formula as it's written. A relative one has the largest as 100, and is null where symmetry forbids the line. Brackets give the direction of the field that is absorbed. Only the main shares of the kinetic energy are given.", "The values leave out spin–orbit coupling.", "The remaining notes are on the crystal's structure and ground state.", "Without spin–orbit coupling, the gap in r²SCAN+rVV10 of a halide of Tl or Pb is typically about 10% too narrow.", "With spin–orbit coupling a gap in r²SCAN+rVV10 is usually too narrow, so it needn't be nearer the real one than the gap without."], "values": {"infrared_active_lines": 11, "strongest_line_cm-1": 86, "its_intensity_km_per_mol": 736, "total_intensity_km_per_mol": 1486, "highest_polar_longitudinal_frequency_cm-1": 221, "lines": [{"frequency_cm-1": 32, "symmetry": "Eg", "relative_intensity": null, "raman_active": true, "kinetic_energy": "Pb 73%, Cs 21%"}, {"frequency_cm-1": 40, "symmetry": "B1u", "relative_intensity": null, "raman_active": false, "kinetic_energy": "Pb 99%"}, {"frequency_cm-1": 40, "symmetry": "B1g", "relative_intensity": null, "raman_active": true, "kinetic_energy": "Pb 100%"}, {"frequency_cm-1": 40, "symmetry": "Eu (⊥ c)", "relative_intensity": 31, "raman_active": false, "kinetic_energy": "Cs 48%, Pb 36%, Cl 15%"}, {"frequency_cm-1": 53, "symmetry": "A2g", "relative_intensity": null, "raman_active": false, "kinetic_energy": "Cs 67%, Pb 24%"}, {"frequency_cm-1": 60, "symmetry": "Eu (⊥ c)", "relative_intensity": 15, "raman_active": false, "kinetic_energy": "Pb 90%"}, {"frequency_cm-1": 62, "symmetry": "Eg", "relative_intensity": null, "raman_active": true, "kinetic_energy": "Cs 72%, Pb 19%"}, {"frequency_cm-1": 63, "symmetry": "A1g", "relative_intensity": null, "raman_active": true, "kinetic_energy": "Pb 96%"}, {"frequency_cm-1": 73, "symmetry": "A2u (∥ c)", "relative_intensity": 3, "raman_active": false, "kinetic_energy": "Cs 79%"}, {"frequency_cm-1": 82, "symmetry": "A1u", "relative_intensity": null, "raman_active": false, "kinetic_energy": "Cl 100%"}, {"frequency_cm-1": 85, "symmetry": "B2g", "relative_intensity": null, "raman_active": true, "kinetic_energy": "Pb 85%"}, {"frequency_cm-1": 86, "symmetry": "A2g", "relative_intensity": null, "raman_active": false, "kinetic_energy": "Pb 64%, Cs 31%"}, {"frequency_cm-1": 86, "symmetry": "Eu (⊥ c)", "relative_intensity": 100, "raman_active": false, "kinetic_energy": "Cl 60%, Cs 32%"}, {"frequency_cm-1": 97, "symmetry": "B1u", "relative_intensity": null, "raman_active": false, "kinetic_energy": "Cl 100%", "motion": "stretches Pb–Cl"}, {"frequency_cm-1": 105, "symmetry": "Eg", "relative_intensity": null, "raman_active": true, "kinetic_energy": "Cl 93%", "motion": "stretches Pb–Cl"}, {"frequency_cm-1": 116, "symmetry": "Eu (⊥ c)", "relative_intensity": 9, "raman_active": false, "kinetic_energy": "Cl 97%", "motion": "stretches Pb–Cl"}, {"frequency_cm-1": 117, "symmetry": "B2u", "relative_intensity": null, "raman_active": false, "kinetic_energy": "Cl 100%"}, {"frequency_cm-1": 119, "symmetry": "Eg", "relative_intensity": null, "raman_active": true, "kinetic_energy": "Cl 99%"}, {"frequency_cm-1": 120, "symmetry": "A2u (∥ c)", "relative_intensity": 0, "raman_active": false, "kinetic_energy": "Cl 99%"}, {"frequency_cm-1": 123, "symmetry": "B1g", "relative_intensity": null, "raman_active": true, "kinetic_energy": "Cl 100%"}, {"frequency_cm-1": 124, "symmetry": "A1g", "relative_intensity": null, "raman_active": true, "kinetic_energy": "Cl 98%", "motion": "stretches Pb–Cl"}, {"frequency_cm-1": 124, "symmetry": "A2g", "relative_intensity": null, "raman_active": false, "kinetic_energy": "Cl 86%"}, {"frequency_cm-1": 133, "symmetry": "A2u (∥ c)", "relative_intensity": 20, "raman_active": false, "kinetic_energy": "Cl 82%, Pb 17%", "motion": "stretches Pb–Cl"}, {"frequency_cm-1": 143, "symmetry": "B2g", "relative_intensity": null, "raman_active": true, "kinetic_energy": "Cl 96%", "motion": "stretches Pb–Cl"}, {"frequency_cm-1": 148, "symmetry": "Eu (⊥ c)", "relative_intensity": 2, "raman_active": false, "kinetic_energy": "Cl 98%", "motion": "stretches Pb–Cl"}, {"frequency_cm-1": 160, "symmetry": "A1u", "relative_intensity": null, "raman_active": false, "kinetic_energy": "Cl 100%"}, {"frequency_cm-1": 170, "symmetry": "Eg", "relative_intensity": null, "raman_active": true, "kinetic_energy": "Cl 93%", "motion": "stretches Pb–Cl"}, {"frequency_cm-1": 170, "symmetry": "Eu (⊥ c)", "relative_intensity": 3, "raman_active": false, "kinetic_energy": "Cl 96%", "motion": "stretches Pb–Cl"}, {"frequency_cm-1": 176, "symmetry": "B1u", "relative_intensity": null, "raman_active": false, "kinetic_energy": "Cl 99%", "motion": "stretches Pb–Cl"}, {"frequency_cm-1": 200, "symmetry": "A2u (∥ c)", "relative_intensity": 12, "raman_active": false, "kinetic_energy": "Cl 89%", "motion": "stretches Pb–Cl"}, {"frequency_cm-1": 203, "symmetry": "A1g", "relative_intensity": null, "raman_active": true, "kinetic_energy": "Cl 98%", "motion": "stretches Pb–Cl"}, {"frequency_cm-1": 206, "symmetry": "Eu (⊥ c)", "relative_intensity": 7, "raman_active": false, "kinetic_energy": "Cl 99%", "motion": "stretches Pb–Cl"}, {"frequency_cm-1": 220, "symmetry": "B2g", "relative_intensity": null, "raman_active": true, "kinetic_energy": "Cl 89%", "motion": "stretches Pb–Cl"}]}, "structure": {"cell": {"a": 8.083, "c": 14.506}, "sites": [["Cs", "4a", 0, 0, 0.25], ["Pb", "8h", 0.1651, 0.6651, 0], ["Cl", "4c", 0, 0, 0], ["Cl", "16l", 0.1537, 0.6537, 0.3725]], "relaxed_in": "r²SCAN+rVV10", "starting_structure": "a measured one from the Crystallography Open Database"}, "ground_state": {"method": "r²SCAN+rVV10", "program": "dft", "energy_above_hull_meV_per_atom": 0, "magnetic_order": "none"}, "notes_on_the_results": {"notes": ["The Born charges, as means over directions and each element's atoms, are 1.38 for Cs, 3.27 for Pb and −1.58 for Cl. A line's dipole needn't follow from the mean Born charges, since their principal values run from 2.07 to 4.00 for Pb and from −2.42 to −0.63 for Cl."]}, "run_times": {"this_property": ["r²SCAN+rVV10 finite-difference Γ-point phonons with their ground state (16 atoms, 3×3×3 k-mesh): 33 s on 16 vCPUs (AMD EPYC).", "r²SCAN DFPT permittivity and Born charges with their ground state (16 atoms, 3×3×3 k-mesh, further k-points of its own for the field's response): 16 s on 16 vCPUs (AMD EPYC).", "Together these used 13 vCPU-minutes."]}}